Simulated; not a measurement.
{"formula": "C", "space_group": "Fd-3m", "property": "the optical frequencies, with the atoms that move in each", "method": {"name": "lattice dynamics at Γ, starting from the crystal as relaxed in revPBE", "program": "our DFT code", "run_in": "revPBE", "as_run": ["Our DFT code calculated the vibrations at Γ by perturbation theory in revPBE, for the relaxed crystal."], "in_general": "The harmonic frequencies at the zone centre of the primitive cell are calculated in the ground state's own method and magnetic order, for a metal or an insulator. They leave out the longitudinal shift, anharmonicity and the rest of the zone, so they can't show that a crystal is stable. Against 15 or more crystals' measurements, r²SCAN's and HSE06's highest frequency was typically 2 or 3% off, more if soft. Our DFT code gives the force constants, or VASP the forces on displaced atoms, from which our own scripts take them. The scripts impose the crystal's symmetry and the acoustic sum rule, and find the modes."}, "notes": ["Our DFT code calculated the vibrations at Γ by perturbation theory in revPBE, for the relaxed crystal."], "values": {"lowest_optical_vibration_at_Γ_in_cm⁻¹": 1281, "highest_vibration_at_Γ_without_the_longitudinal_shift_in_cm⁻¹": 1281}, "structure": {"origin_choice": 2, "cell": {"a": 3.584}, "sites": [["C", "8a", 0.125, 0.125, 0.125]], "relaxed_in": "revPBE", "starting_structure": "a measured one from the Crystallography Open Database"}, "notes_on_the_results": {"notes": ["Optical vibrations at Γ in cm⁻¹: 1281 (×3).", "The root mean square of all the frequencies at Γ, with the three acoustic ones as zero, is 906 cm⁻¹."]}, "run_times": {"this_calculation": ["Our DFT code, revPBE DFPT Γ-point phonons with their ground state (2 atoms, 9×9×9 k-mesh): 1 s on 4 vCPUs (Intel Xeon)."]}}